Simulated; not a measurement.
{"formula": "NaCuI2Br6", "space_group": "P-1", "property": "band gap", "method": {"name": "HSE06, without phonons or spin–orbit coupling, but for the values that name the coupling", "program": "dft", "known_error": "In our tests on 80 compounds of Cu or Ag, HSE06 missed the measured gap by 0.35 eV on average, and was usually too narrow."}, "notes": ["HSE06's band edges were sought on its k-mesh, at points where the ground state's bands lie at or near their edges, and where its own levels pointed to a narrower gap. So a place that symmetry doesn't fix is usually taken from those bands, and is only rough.", "The change that spin–orbit coupling makes to the gap is from HSE06 made self-consistent with it.", "Coordinates of k are in the reciprocal axes of the conventional cell."], "values": {"band_gap_eV": 0.48, "gap_type": "indirect", "valence_top_at": "zone-boundary point k = (0.5, 0, 0)", "conduction_bottom_at": "zone-boundary point k = (0, 0.5, 0)", "least_direct_gap_eV": 0.57, "least_direct_gap_at": "near k = (0.2, 0.28, 0.09)", "band_gap_with_spin_orbit_eV": 0.36, "least_direct_gap_with_spin_orbit_eV": 0.52}, "structure": {"cell": {"a": 6.196, "b": 7.287, "c": 8.117, "alpha": 104.32, "beta": 111.33, "gamma": 102.51}, "sites": [["Na", "1a", 0, 0, 0], ["Cu", "1g", 0, 0.5, 0.5], ["I", "2i", 0.3273, 0.7387, 0.1654], ["Br", "2i", 0.125, 0.7831, 0.4177], ["Br", "2i", 0.1926, 0.3135, 0.3647], ["Br", "2i", 0.498, 0.2745, 0.0883]], "relaxed_in": "r²SCAN+rVV10", "starting_structure": "a calculated one from the Alexandria database"}, "ground_state": {"method": "r²SCAN+rVV10", "program": "dft", "energy_above_hull_meV_per_atom": 75, "band_gap_eV": 0.1, "band_gap_with_spin_orbit_eV": 0.0, "magnetic_order": "none"}, "notes_on_the_results": {"notes": ["The remaining notes are on the crystal's structure and ground state.", "The crystal's relaxation began in space group P1 with 10 atoms in the primitive cell, and ended within 0.03 Å of the higher symmetry of space group P-1.", "Spin–orbit coupling takes the ground state's density of states at the Fermi level from 0.00 to 0.22 per eV per atom."]}, "run_times": {"this_property": ["HSE06 single point with band energies, 3 runs (10 atoms, 60 k-points): from 18 s (bands at 10 k-points) to 23 s (bands at 15 k-points) on 32 vCPUs (AMD EPYC), summing to 64 s.", "HSE06 single point with band energies, 8 runs (10 atoms): from 15 s (12 k-points, bands at 15 k-points) to 37 s (12 k-points, bands at 14 k-points) on 16 vCPUs, summing to 3.1 min.", "HSE06 single point (10 atoms, 60 k-points): 11 s on 32 vCPUs (AMD EPYC).", "HSE06 single point, 2 runs (10 atoms): 6 s (12 k-points) and 11 s (36 k-points) on 16 vCPUs (AMD EPYC).", "HSE06+SOC single point with band energies, 3 runs (10 atoms, 36 k-points): from 83 s (bands at 3 k-points) to 2.4 min (bands at 14 k-points) on 32 vCPUs (AMD EPYC), summing to 5.9 min.", "Together these used 4.7 vCPU-hours."]}}